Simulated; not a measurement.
{"formula": "MgZnSe2", "space_group": "Pmn2_1", "property": "point defect", "of": {"defect": "Mg on Zn's site"}, "method": {"name": "r²SCAN+rVV10 supercell at one k-point, searched from several starting structures in PBEsol, corrected for its size, and set against HSE06's band edges", "program": "VASP 6.6.1, with our DFT code for the band edges and the permittivity, and pydefect 0.10.1 for the correction", "known_error": "This sort of defect wasn't checked systematically, but donors' levels deeper than 0.1 eV were 0.4 eV from measured ones on average, and anion vacancies' 0.6 eV; formation energies were 0.5 eV off for Schottky and Frenkel pairs, nearly all in halides, and a like calculation of neutral oxygen vacancies was 0.8 eV off."}, "notes": ["Charges from +2 to −2 were calculated, in a supercell of 48 atoms whose images lie 9.8 Å apart. There, at one mean-value k-point, away from Γ, VASP relaxed 17 defect structures with PBEsol, and then, with r²SCAN+rVV10, the best at each charge that the defect held. A relaxation stops, often at its first step in the second functional, once it is predicted to gain under 4 meV more in the first or 8 meV in the second, and that gain is counted. One that runs out of steps may have up to 50 meV left. The size correction (after Kumagai and Oba) uses a static permittivity of 7.6 to 8.2 by axis.", "An electron that might trap itself beside it wasn't sought. Only the nearest neighbours are listed, so longer bonds may be left out. HSE06 often makes so wide a gap too narrow, by a few tenths of an eV or, in the widest, by over 2 eV, so levels may lie further from one edge or both than is given, and one just inside the true gap may be missed. The edges' error also passes into the formation energies of charged states, and of those with a shallow or localised carrier.", "The remaining notes are on the crystal's structure and ground state.", "The gap in r²SCAN+rVV10 is typically 20 to 30% too narrow, by our tests."], "caution": "Some of these results are doubtful; see the notes after them.", "values": {"host_band_gap_eV": 3.01, "stable_charges": [0], "transition_levels": [], "formation_energy_with_fermi_level_at_valence_band_top_eV": {"0": -0.02}, "formation_energy_with_fermi_level_in_mid_gap_eV": -0.02, "growth_for_these_energies": {"favours_the_defect": "most", "chemical_potentials_from_elements_at_0_K_eV": {"Mg": -1.29, "Zn": 0.0}, "in_equilibrium_with": ["the phases into which the crystal would decompose, in its place", "solid MgSe from the Materials Project", "solid ZnSe from the Materials Project"]}}, "structure": {"cell": {"a": 4.079, "b": 7.131, "c": 6.657}, "sites": [["Mg", "2a", 0, 0.0864, 0], ["Zn", "2a", 0, 0.4209, 0.499], ["Se", "2a", 0, 0.0958, 0.6168], ["Se", "2a", 0, 0.4262, 0.129]], "relaxed_in": "r²SCAN+rVV10", "starting_structure": "a calculated one from the Alexandria database"}, "ground_state": {"method": "r²SCAN+rVV10", "program": "our DFT code", "energy_above_hull_meV_per_atom": 27, "magnetic_order": "none"}, "notes_on_the_results": {"notes": ["Aligned by the mean electrostatic potential, HSE06's valence-band top lies 0.34 eV below r²SCAN+rVV10's, and its conduction-band bottom 0.18 eV above r²SCAN+rVV10's, whose gap is 2.50 eV with the supercell's settings. Unless it is said below, a deep level stays put while those edges move, so its depth changes by that edge's shift.", "The defect is neutral at every Fermi level, with no level in the gap.", "At a charge of 0, it has 4 Se at 2.54 to 2.58 Å, where Zn had 4 Se at 2.46 Å.", "These energies put the crystal 27 meV per atom above its competing phases of other formulas, which is within the functional's error, so it is taken as level with them, which narrows the chemical potentials' range or fixes them.", "With the Fermi level at the valence-band top, the formation energy is 1.54 eV at a charge of +2. By these runs that charge is never stable, and in a larger cell the defect may not keep it.", "When neutral it costs about nothing, so it mixes freely with the host.", "Another form of this crystal is 3 meV per atom lower, so this one may be unstable to a distortion that this supercell can't hold."]}, "run_times": {"this_property": ["Our DFT code, r²SCAN single point, 2 runs (8 atoms): 9 s (54 k-points) and 15 s (192 k-points) on 4 vCPUs (AMD EPYC).", "Our DFT code, r²SCAN single point with band energies, 3 runs (8 atoms): from 8 s (54 k-points, bands at 4 k-points) to 15 s (108 k-points, bands at 4 k-points) on 4 vCPUs (AMD EPYC), summing to 37 s.", "Our DFT code, HSE06 single point (8 atoms, 54 k-points): 28 s on 16 vCPUs (AMD EPYC).", "Our DFT code, r²SCAN DFPT Γ-point phonons, permittivity and Born charges with their ground state (8 atoms, 90 k-points, further k-points of its own for the field's response): 63 s on 16 vCPUs (AMD EPYC).", "pydefect, finite-size charge corrections, 16 runs: 2 to 3 s each on 4 vCPUs (AMD EPYC), summing to 33 s.", "Its runs, timed or not, include those on the perfect crystal, and any on an element, but not those behind its hull of competing phases."]}}